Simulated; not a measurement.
{"step": "cyclo[CCCH2CHCCHCHCH]* → cyclo[CCCHCHCCHCHCH]* + H*", "face": "Rh(100)", "about": "Part of a network of reactions for the thermal atomic layer deposition of Rh on itself. The slab was cut from the crystal at rev-vdW-DF2's lattice (a = 3.811 Å), and is 7.6 Å thick, with its lowest 60% of atoms held. In rev-vdW-DF2 its surface energy is 14% above that of the lowest face that was tried, (111). In rev-vdW-DF2's tests of this slab with Cl, CO and an adatom, a finer k-mesh than the energies' moved an energy of adsorption by up to 0.01 eV (0.6%), a wider cell (where the site was the same) by 0.007 eV (0.4%), and more held layers by 0.02 eV (1.1%), where the percentages are of those energies' mean size.", "method": "Plane-wave PAW DFT in our DFT code. rev-vdW-DF2 made the structures and vibrations, from starts that learned potentials proposed, and r²SCAN+rVV10, optB88-vdW and RPBE are single points on those structures. optB88-vdW is close kin to rev-vdW-DF2, so their agreement shows little, and RPBE has no dispersion, so it binds large fragments too weakly. A star marks what is adsorbed. Each fragment is alone in its cell on a clean face, where a film that grows is crowded and rough. Energies are electronic, with no zero-point energy unless they say so. The slab is Rh80, with its lowest 48 atoms held, in a cell of 1.16 nm² by 25 Å, with a dipole correction. Its k-mesh is 2×2 shifted for structures and 3×3 for energies, which are extrapolated from a Gaussian smearing of 0.2 eV. Each energy had a search for lower electronic states. rev-vdW-DF2's also tested for a magnet, and the other methods have spin only where it found one. Wavenumbers are with the slab held still, so by the reduced mass the stretch of a bond to one of its atoms is too low, by up to about half where that atom is much the lighter. Reactants and products are each at their lowest found, and apart, from runs that aren't among those timed here. Atoms count as bonded within 1.22 times the sum of their covalent radii plus 0.1 Å, and hollows of different stacking aren't told apart.", "search": "The learned potential PET-MAD began 18 scans and 40 guesses with the bonds half made, and refined the lowest, which it also tried at 24 other places. Another learned potential climbed from 32 copies of the lowest tops. DFT tried 2 of the lowest paths, and a lower one may exist. Moves between sites and conformers are taken to be faster than the step. One calculator jumped between all these structures, which is the likely cause of any warning on its trajectory's energy.", "known_errors": ["Against 15 barriers of small molecules on Ru, Rh, Ir and NiAl, derived from measurements (three are those of functionals that match molecular beams, one of them RPBE), the mean absolute error was 0.41 eV (46% of the mean size) in rev-vdW-DF2, 0.50 (55%) in r²SCAN+rVV10, 0.35 (39%) in optB88-vdW and 0.16 (18%) in RPBE. On average rev-vdW-DF2 put the 7 from the gas 0.56 eV (77%) too low, the 5 splittings on the surface 0.29 eV (31%) too low and the 3 recombinations 0.28 eV (22%) too high. In rev-vdW-DF2, 29 differences between them of over 0.2 eV (0.87 on average) were 58% off, and 86% had the right sign. So rev-vdW-DF2 missed our pass mark (0.2 eV and 25%, with differences under 50% off and 85% right in sign). RPBE met it. Trends between faces are barely tested. No measured case had a halogen, a precursor or a large ligand, or was on Mo or a silicide.", "A random 162 steps were searched again on PET-MAD alone, about three times as hard and from another seed. In rev-vdW-DF2 its top was over 0.1 eV lower (about 14% of a typical barrier) in 24, and that much higher in 11. Only 10 of the lower ones were converged saddles that lead to the products, and those were at most 0.5 eV lower.", "As a test of the program alone, VASP made r²SCAN+rVV10 single points on the same structures for 1099 steps of smaller fragments without spin. Its barriers differed from our DFT code's by a mean 0.004 eV (0.6% of their mean size), and by at most 0.03."], "outcome": "The top is a saddle that was converged on DFT's forces, with a negative curvature along its mode. DFT relaxations from its two sides gave the structures before and after it. Those could stop at 0.05 eV/Å, so either may be a shelf and no true minimum.", "top_above_the_reactants_eV": {"rev-vdW-DF2": 1.0, "r²SCAN+rVV10": 0.99, "optB88-vdW": 1.1, "RPBE": 1.12, "range": "0.13 eV, 12% of their mean size (0.11 eV without RPBE)"}, "reaction_energy_eV": {"rev-vdW-DF2": 0.09, "r²SCAN+rVV10": -0.01, "optB88-vdW": 0.13, "RPBE": 0.18, "range": "0.19 eV, 185% of their mean size (0.14 eV without RPBE)", "signs": "too near zero to tell"}, "rates": {"about": "By transition-state theory, at kT/h over the highest in free energy of the top and the two sides, with no tunnelling, diffusion or count of equivalent paths. Where two fragments meet, a constant is per site, and is to be multiplied by both coverages. The adsorbate's atoms vibrate harmonically on a rigid slab, with imaginary modes and those under 50 cm⁻¹ raised to that, which understates the entropy of what is loosely bound.", "°C": [200, 300, 400], "forward": {"rev-vdW-DF2_zero_point_change_to_the_top_eV": -0.21, "rev-vdW-DF2_prefactor_over_the_top_at_300_°C_per_s": "8.3e+12", "log10_rate_constant_per_s": {"rev-vdW-DF2": [4.4, 6.0, 7.1], "r²SCAN+rVV10": [4.5, 6.1, 7.2], "optB88-vdW": [3.4, 5.1, 6.3], "RPBE": [3.1, 4.9, 6.1], "range": [1.4, 1.2, 1.1], "range_without_RPBE": [1.1, 1.0, 0.9]}}, "backward": {"rev-vdW-DF2_zero_point_change_to_the_top_eV": -0.07, "rev-vdW-DF2_prefactor_over_the_top_at_300_°C_per_s": "7.0e+12", "log10_rate_constant_per_s": {"rev-vdW-DF2": [3.8, 5.5, 6.6], "r²SCAN+rVV10": [2.9, 4.7, 6.0], "optB88-vdW": [3.3, 5.0, 6.2], "RPBE": [3.5, 5.2, 6.4], "range": [0.9, 0.8, 0.6], "range_without_RPBE": [0.9, 0.8, 0.6]}}}, "in_rev-vdW-DF2": {"apart": {"cyclo[CCCH2CHCCHCHCH]*": "C to 2 Rh (×3); C to 1 Rh (×4)", "cyclo[CCCHCHCCHCHCH]*": "C to 2 Rh (×3); C to 1 Rh (×5)", "H*": "H to 2 Rh"}, "along_the_path": {"before": {"eV_against_the_top_on_the_structures_mesh": -0.58, "parting_C3–H5_Å": 1.1, "bonded": "C to 2 Rh (×3); C to 1 Rh (×4)"}, "top": {"eV_against_the_top_on_the_structures_mesh": 0.0, "parting_C3–H5_Å": 1.57, "bonded": "C to 2 Rh (×3); C to 1 Rh (×5); H to 2 Rh"}, "after": {"eV_against_the_top_on_the_structures_mesh": -0.76, "parting_C3–H5_Å": 3.71, "bonded": "C to 2 Rh (×3); C to 1 Rh (×5); H to 2 Rh"}}, "at_the_top": {"bonds_to_the_slab_Å": {"C1–Rh(s)": [1.98, 2.15], "C2–Rh(s)": [1.97, 2.18], "C3–Rh(s)": [2.42], "H5–Rh(s)": [1.83, 1.84], "C6–Rh(s)": [2.2], "C8–Rh(s)": [2.03, 2.03], "C9–Rh(s)": [2.13], "C11–Rh(s)": [2.21], "C13–Rh(s)": [2.35]}, "own_bonds_Å": {"C1–C2": 1.39, "C2–C3": 1.46, "C3–C6": 1.49, "C6–C8": 1.45, "C8–C9": 1.46, "C9–C11": 1.46, "C1–C13": 1.44, "C11–C13": 1.48}, "bader_charge_e": -0.6, "bader_charges_e": {"C1": -0.21, "C2": -0.18, "C3": -0.01, "C6": -0.06, "C8": -0.19, "C9": -0.07, "C11": -0.08, "C13": -0.04}, "work_function_eV": {"clean": 5.37, "with_it": 4.37}, "d_band_centre_of_the_bonded_atoms_when_clean_eV": -1.69, "largest_move_of_a_slab_atom_Å": 0.24, "wavenumbers_cm-1": "790i 152 162 225 263 286 323 370 399 413 440 459 485 553 621 686 715 725 741 762 785 812 880 885 918 946 996 1050 1128 1153 1199 1227 1238 1291 1325 1348 1485 2981 3009 3024 3028 3047", "structure_Å": "C1 0.00 0.00 1.54; C2 0.91 1.04 1.53; C3 2.19 1.32 2.18; H4 2.21 1.97 3.07; H5 2.82 2.46 1.29; C6 3.16 0.19 2.14; H7 3.89 0.15 2.95; C8 2.64 -1.00 1.51; C9 2.10 -2.28 1.97; H10 2.71 -2.96 2.57; C11 0.65 -2.41 2.12; H12 0.31 -3.27 2.71; C13 -0.32 -1.29 2.09; H14 -1.17 -1.38 2.77; Rh(s) 1.42 -0.42 -0.01; Rh(s) -1.35 -0.42 0.15; Rh(s) 1.37 2.40 0.18; Rh(s) 4.13 2.35 0.01; Rh(s) 4.09 -0.38 0.23; Rh(s) 1.36 -3.10 0.14"}}, "run_times": ["a search for a fragment's poses with the learned potential PET-MAD (94 atoms): 788 s on 16 vCPUs (AMD EPYC).", "a search for a step's saddles with the learned potential PET-MAD (94 atoms): 589 s on 16 vCPUs (AMD EPYC).", "rev-vdW-DF2 search for a saddle and its ends in our DFT code, with the learned potential PET-MAD choosing the steps (94 atoms): 1,058 s on 16 vCPUs (Intel Xeon).", "rev-vdW-DF2 relaxation of a slab in our DFT code (80 atoms): 67 s on 16 vCPUs (Intel Xeon).", "rev-vdW-DF2 single point on a slab in our DFT code, with a search for lower electronic states, 3 runs (80 to 94 atoms): 36 to 509 s each on 16 vCPUs (AMD EPYC).", "r²SCAN+rVV10 single point on a slab in our DFT code, with a search for lower electronic states, 2 runs (80 to 94 atoms): 157 to 425 s each on 16 vCPUs (AMD EPYC, Intel Xeon).", "optB88-vdW single point on a slab in our DFT code, with a search for lower electronic states, 2 runs (80 to 94 atoms): 123 to 129 s each on 16 vCPUs (Intel Xeon).", "RPBE single point on a slab in our DFT code, with a search for lower electronic states, 2 runs (80 to 94 atoms): 52 to 153 s each on 16 vCPUs (Intel Xeon).", "searches for saddles and their ends with a learned potential, and not DFT (94 atoms): 23 s on one shared H100.", "rev-vdW-DF2 force constants of an adsorbate by finite differences in our DFT code, 3 runs (94 atoms): 449 to 1,206 s each on 16 vCPUs (AMD EPYC, Intel Xeon)."]}